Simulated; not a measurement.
{"material": "amorphous Ga₂Si₂O₇ on Si", "family": "amorphous insulators on silicon, germanium and other cubic channels", "design": {"channel": "Si", "host": "Ga", "guest": "Si", "share": 0.5, "nitrogen": 0}, "what": "one periodic stack of amorphous Ga₂Si₂O₇ and Si(001), with two interfaces", "formula": "Ga24O100Si112", "method": "A stack is periodic, with two abrupt interfaces on Si(001), and has no native oxide, interlayer, hydrogen or fixed charge. The insulator has just enough extra anions to take the electrons of the faces' cut bonds. The insulator was melted and quenched between the faces by the learned potential PET-MAD, with every mass set to 25 u, under restraints that keep the channel whole, its back bonds free of anions, the anions apart and the film unpolarised. Then r²SCAN relaxed it for up to about eight steps at one k-point, with the channel's inner planes held, and lined up the two sides by the potentials at their atoms. The insulator's edges are medians over 6 cells of the glass alone, which PET-MAD quenched and r²SCAN relaxed. They are from PBE0 with 1/ε∞ of exact exchange, in one snapshot of PET-MAD's zero-point and 300 K vibrations. The channel's edges are HSE06's at r²SCAN's lattice, with the valence edge raised as spin–orbit coupling raises r²SCAN's. The code is our DFT code, but for the channel's lattice and spin–orbit shift and the glass's ε∞, which are VASP's.", "check_against_measurements": {"summary": "This method failed its check, against internal photoemission from one group on 12 channels and photoemission from seven groups on silicon. Between channels, a change in the insulator's conduction edge over the channel's valence edge was 0.68 eV off (root mean square), where 0.5 was allowed and predicting no change gives 0.70. A change of insulator was 0.69 eV off for electrons, against 0.64, and 0.87 for holes, against 0.92. Without silica, both were about twice as far off as predicting no change. Against internal photoemission, the conduction edges of insulators other than silica lay 0.5 eV too low on silicon, on average, and 0.5 eV too high on germanium. Barriers for holes were 0.7 eV too high on average, and Al₂O₃'s and HfO₂'s on silicon 0.9 to 2.3 eV too high. Nine of the alloy channels weren't compared, SiGe among them. The channel's gap, which the barrier for electrons subtracts, is unchecked, as are the density, the permittivity and the bonds.", "properties": {}}, "caveats": ["The potential feels no long-range field, and it sets where the ions near the interface end up, and so the interface's dipole. Melting eight pairs again in r²SCAN moved their mean barriers by up to 0.7 eV, and the standard errors leave that out.", "A stack has a gap if r²SCAN gives it over 0.3 eV at its one k-point. The others are averaged in, and the mean is unsound if they are the majority.", "By our own rule, a cell is partly crystallised if its cations' strongest Bragg peak is over half a perfect crystal's. Glassy ones have 0.15 to 0.4 of it, and some lie between.", "The hybrid's gaps of these glasses can miss those of real films by about 2 eV either way. Silica's is 9.9 eV against a measured 8.9 (Afanas'ev and Stesmans, 2000)."], "against_photoemission": "This very pair wasn't compared. In the check's Si₀.₆Hf₀.₄O₂ on Si, the insulator's conduction edge over the channel's valence edge is 0.28 eV above one group's measured value, and the barrier for holes is 1.22 eV above one group's measured value. In the check's SiO₂ on Si, the insulator's conduction edge over the channel's valence edge is 0.11 eV below the median of 3 series of measurements (whose values span 0.2 eV), and the barrier for holes is 1.13 eV above the median of 5 series of measurements (whose values span 0.5 eV). This design may miss by another amount.", "this_stack": {"electron_barrier_ev": null, "hole_barrier_ev": null, "r2scan_gap_at_one_k_point_ev": 0.115}, "mean_of_all_stacks": {"electron_barrier_ev": null, "hole_barrier_ev": null, "percent_with_a_gap": 40.0}, "partly_crystallised": false, "strongest_bragg_peak_of_the_cations": 0.204, "mean_atom_of_the_channel_faces": {"bonds_to_insulator_anions": 2.125, "bonds_to_insulator_cations": 0.0, "bonds_along_the_face": 0.0, "share_with_under_four_bonds": 0.0}, "largest_force_left_ev_angstrom": 1.341, "quench_ps": 13.8, "structure_from_learned_potential": {"lattice_angstrom": [[10.88, 0.0, 0.0], [0.0, 10.88, 0.0], [0.0, 0.0, 32.475]], "sites_fractional": [["Si", 0.0028, 0.004, 0.4079], ["Si", 0.2052, 0.2072, 0.418], ["Si", 0.0237, 0.5311, 0.4207], ["Si", 0.2459, 0.7174, 0.4188], ["Si", 0.5172, 0.0417, 0.4364], ["Si", 0.7284, 0.2411, 0.4205], ["Si", 0.5021, 0.529, 0.4174], ["Si", 0.7969, 0.8059, 0.4223], ["Si", 0.1187, 0.3731, 0.3799], ["Si", 0.3773, 0.1163, 0.3814], ["Si", 0.1379, 0.8685, 0.3768], ["Si", 0.3694, 0.6189, 0.3707], ["Si", 0.6214, 0.3831, 0.3792], ["Si", 0.8694, 0.1368, 0.3748], ["Si", 0.6338, 0.8878, 0.3787], ["Si", 0.8799, 0.6396, 0.3801], ["Si", 0.9993, 0.2553, 0.3345], ["Si", 0.2568, 0.9989, 0.3355], ["Si", 0.0041, 0.7518, 0.3349], ["Si", 0.2428, 0.4908, 0.334], ["Si", 0.4966, 0.2516, 0.3375], ["Si", 0.7508, 0.0038, 0.334], ["Si", 0.5058, 0.7558, 0.3362], ["Si", 0.7537, 0.5055, 0.3376], ["Si", 0.125, 0.125, 0.2931], ["Si", 0.375, 0.375, 0.2931], ["Si", 0.125, 0.625, 0.2931], ["Si", 0.375, 0.875, 0.2931], ["Si", 0.625, 0.125, 0.2931], ["Si", 0.875, 0.375, 0.2931], ["Si", 0.625, 0.625, 0.2931], ["Si", 0.875, 0.875, 0.2931], ["Si", 0.0, 0.0, 0.2513], ["Si", 0.25, 0.25, 0.2513], ["Si", 0.0, 0.5, 0.2513], ["Si", 0.25, 0.75, 0.2513], ["Si", 0.5, 0.0, 0.2513], ["Si", 0.75, 0.25, 0.2513], ["Si", 0.5, 0.5, 0.2513], ["Si", 0.75, 0.75, 0.2513], ["Si", 0.125, 0.375, 0.2094], ["Si", 0.375, 0.125, 0.2094], ["Si", 0.125, 0.875, 0.2094], ["Si", 0.375, 0.625, 0.2094], ["Si", 0.625, 0.375, 0.2094], ["Si", 0.875, 0.125, 0.2094], ["Si", 0.625, 0.875, 0.2094], ["Si", 0.875, 0.625, 0.2094], ["Si", 0.0, 0.25, 0.1675], ["Si", 0.25, 0.0, 0.1675], ["Si", 0.0, 0.75, 0.1675], ["Si", 0.25, 0.5, 0.1675], ["Si", 0.5, 0.25, 0.1675], ["Si", 0.75, 0.0, 0.1675], ["Si", 0.5, 0.75, 0.1675], ["Si", 0.75, 0.5, 0.1675], ["Si", 0.125, 0.125, 0.1256], ["Si", 0.375, 0.375, 0.1256], ["Si", 0.125, 0.625, 0.1256], ["Si", 0.375, 0.875, 0.1256], ["Si", 0.625, 0.125, 0.1256], ["Si", 0.875, 0.375, 0.1256], ["Si", 0.625, 0.625, 0.1256], ["Si", 0.875, 0.875, 0.1256], ["Si", 0.0014, 0.0014, 0.0836], ["Si", 0.2479, 0.2445, 0.083], ["Si", 0.0014, 0.5007, 0.084], ["Si", 0.2555, 0.7423, 0.0836], ["Si", 0.5002, 0.0005, 0.0822], ["Si", 0.7501, 0.247, 0.0824], ["Si", 0.5097, 0.4934, 0.0829], ["Si", 0.7448, 0.7498, 0.0815], ["Si", 0.1279, 0.3749, 0.0431], ["Si", 0.379, 0.1271, 0.0389], ["Si", 0.1231, 0.8661, 0.0442], ["Si", 0.3819, 0.6122, 0.042], ["Si", 0.6347, 0.3728, 0.0371], ["Si", 0.8787, 0.1259, 0.0407], ["Si", 0.6199, 0.8795, 0.0379], ["Si", 0.8717, 0.617, 0.0411], ["Si", 0.9937, 0.2658, 0.0009], ["Si", 0.2437, 0.918, 0.9888], ["Si", 0.9765, 0.7619, 0.003], ["Si", 0.2719, 0.4727, 0.0006], ["Si", 0.4812, 0.2729, 0.9996], ["Si", 0.7788, 0.9814, 0.9984], ["Si", 0.4773, 0.7565, 0.0003], ["Si", 0.7873, 0.4695, 0.9955], ["O", 0.4762, 0.9472, 0.9292], ["O", 0.9383, 0.0692, 0.6346], ["Ga", 0.6793, 0.2078, 0.8733], ["Si", 0.7087, 0.6863, 0.5076], ["Ga", 0.6983, 0.2891, 0.7642], ["O", 0.5558, 0.7022, 0.5052], ["O", 0.2217, 0.682, 0.6891], ["Ga", 0.8358, 0.6898, 0.6748], ["O", 0.4091, 0.4984, 0.7447], ["Ga", 0.2334, 0.9785, 0.5593], ["O", 0.5538, 0.7325, 0.9572], ["O", 0.3772, 0.5742, 0.6383], ["O", 0.7047, 0.1156, 0.6502], ["Si", 0.6073, 0.0614, 0.6169], ["O", 0.1207, 0.6793, 0.8821], ["O", 0.0229, 0.2549, 0.7502], ["O", 0.1561, 0.1989, 0.674], ["O", 0.3906, 0.3362, 0.6815], ["Ga", 0.0758, 0.6356, 0.7073], ["O", 0.5344, 0.9672, 0.7236], ["Ga", 0.1483, 0.105, 0.9283], ["O", 0.3346, 0.0476, 0.989], ["Ga", 0.758, 0.0628, 0.8047], ["O", 0.3424, 0.7448, 0.458], ["Ga", 0.9867, 0.4142, 0.7757], ["O", 0.1617, 0.9372, 0.9447], ["O", 0.435, 0.1656, 0.806], ["O", 0.7391, 0.5247, 0.9511], ["O", 0.8929, 0.3667, 0.9832], ["O", 0.3934, 0.9464, 0.8375], ["Si", 0.4414, 0.9482, 0.687], ["Si", 0.7461, 0.5478, 0.7511], ["O", 0.4223, 0.8057, 0.6761], ["O", 0.7631, 0.026, 0.9491], ["O", 0.7012, 0.2256, 0.8167], ["O", 0.1296, 0.4359, 0.6482], ["O", 0.6502, 0.9361, 0.5949], ["O", 0.3973, 0.306, 0.5229], ["Ga", 0.2547, 0.9112, 0.8108], ["O", 0.7666, 0.7616, 0.4696], ["Ga", 0.0447, 0.3314, 0.6917], ["O", 0.0601, 0.4755, 0.7278], ["O", 0.82, 0.4149, 0.7564], ["O", 0.5599, 0.668, 0.4289], ["Si", 0.7864, 0.9566, 0.9059], ["O", 0.7314, 0.3304, 0.9036], ["O", 0.9247, 0.458, 0.6009], ["Ga", 0.4283, 0.4775, 0.5144], ["O", 0.219, 0.2752, 0.8227], ["O", 0.9065, 0.9088, 0.4316], ["Si", 0.8764, 0.7783, 0.7683], ["O", 0.8942, 0.2784, 0.6734], ["O", 0.4452, 0.1148, 0.4738], ["O", 0.7697, 0.8817, 0.7625], ["Si", 0.2979, 0.1958, 0.7913], ["Ga", 0.3005, 0.4213, 0.6443], ["O", 0.9279, 0.9033, 0.896], ["O", 0.2198, 0.0491, 0.6108], ["O", 0.4415, 0.5739, 0.8223], ["O", 0.479, 0.7379, 0.8813], ["O", 0.5238, 0.9029, 0.4584], ["Si", 0.9741, 0.4826, 0.856], ["O", 0.3373, 0.2866, 0.6096], ["O", 0.3116, 0.0284, 0.6921], ["O", 0.0995, 0.1024, 0.4305], ["O", 0.9617, 0.8172, 0.8065], ["O", 0.1368, 0.9021, 0.8535], ["Ga", 0.0984, 0.723, 0.8252], ["O", 0.0156, 0.0289, 0.7262], ["O", 0.7927, 0.7816, 0.6327], ["Ga", 0.0793, 0.1403, 0.6196], ["O", 0.7839, 0.06, 0.8683], ["O", 0.852, 0.5285, 0.8782], ["Si", 0.3216, 0.7146, 0.6548], ["Si", 0.9224, 0.3282, 0.5754], ["O", 0.1144, 0.5956, 0.5849], ["Ga", 0.1735, 0.0815, 0.72], ["Ga", 0.4733, 0.2912, 0.5744], ["Si", 0.9435, 0.1259, 0.7546], ["O", 0.4784, 0.036, 0.6454], ["O", 0.6054, 0.9863, 0.8074], ["O", 0.2855, 0.7785, 0.6122], ["Ga", 0.3264, 0.1489, 0.6459], ["O", 0.0879, 0.4299, 0.8855], ["O", 0.3769, 0.3725, 0.9844], ["Si", 0.4725, 0.5903, 0.871], ["O", 0.5299, 0.4504, 0.5646], ["Ga", 0.206, 0.5471, 0.9084], ["Si", 0.6927, 0.7913, 0.5962], ["Si", 0.8402, 0.429, 0.4883], ["Si", 0.7288, 0.4783, 0.904], ["O", 0.2287, 0.0642, 0.7768], ["Ga", 0.4739, 0.5948, 0.5889], ["O", 0.6453, 0.1231, 0.4354], ["O", 0.2177, 0.7638, 0.7883], ["O", 0.3632, 0.523, 0.8946], ["O", 0.561, 0.1569, 0.5829], ["O", 0.0535, 0.2593, 0.5816], ["Si", 0.5455, 0.8187, 0.9166], ["O", 0.9562, 0.4841, 0.4629], ["O", 0.5139, 0.1825, 0.9591], ["O", 0.5395, 0.1163, 0.8758], ["O", 0.9355, 0.0748, 0.8035], ["O", 0.5581, 0.2952, 0.7362], ["O", 0.8904, 0.3578, 0.5283], ["Si", 0.4919, 0.7588, 0.4627], ["O", 0.8144, 0.2472, 0.5965], ["O", 0.2518, 0.258, 0.4628], ["Ga", 0.0688, 0.8107, 0.9157], ["O", 0.8135, 0.6473, 0.7798], ["O", 0.7468, 0.5414, 0.5018], ["Si", 0.0387, 0.5308, 0.6199], ["O", 0.1373, 0.6231, 0.4351], ["O", 0.3524, 0.5992, 0.5473], ["O", 0.5188, 0.724, 0.763], ["O", 0.3434, 0.8112, 0.982], ["O", 0.3075, 0.131, 0.9138], ["O", 0.6831, 0.8522, 0.8994], ["O", 0.07, 0.1976, 0.9648], ["O", 0.9835, 0.6166, 0.6576], ["O", 0.1981, 0.5307, 0.9626], ["Si", 0.4904, 0.0544, 0.8336], ["O", 0.7948, 0.1452, 0.7492], ["Si", 0.4251, 0.355, 0.7297], ["Ga", 0.224, 0.7046, 0.5652], ["O", 0.9562, 0.3492, 0.8298], ["O", 0.6075, 0.5315, 0.8814], ["Si", 0.3384, 0.1901, 0.4962], ["O", 0.0263, 0.7163, 0.9587], ["O", 0.0542, 0.1307, 0.8808], ["O", 0.8775, 0.8705, 0.9916], ["O", 0.1895, 0.8404, 0.536], ["O", 0.7739, 0.3254, 0.4598], ["Ga", 0.9969, 0.9919, 0.8494], ["Ga", 0.0937, 0.2748, 0.8571], ["O", 0.5742, 0.7091, 0.6063], ["O", 0.2658, 0.1064, 0.528], ["O", 0.4492, 0.4738, 0.4604], ["O", 0.7482, 0.7452, 0.5516], ["Ga", 0.5979, 0.8683, 0.763], ["O", 0.0273, 0.5583, 0.8157], ["O", 0.3109, 0.2725, 0.749], ["Si", 0.4918, 0.5843, 0.7762], ["Si", 0.4197, 0.0803, 0.941], ["Si", 0.838, 0.1782, 0.6408], ["O", 0.734, 0.592, 0.7041], ["O", 0.6222, 0.5088, 0.7745], ["O", 0.946, 0.7455, 0.7228]]}, "structure_after_r2scan": {"lattice_angstrom": [[10.88, 0.0, 0.0], [0.0, 10.88, 0.0], [0.0, 0.0, 32.475]], "sites_fractional": [["Si", 0.9993, 0.0024, 0.4073], ["Si", 0.2009, 0.2034, 0.4191], ["Si", 0.0232, 0.5309, 0.4203], ["Si", 0.2441, 0.7164, 0.4181], ["Si", 0.521, 0.034, 0.432], ["Si", 0.7282, 0.2405, 0.4201], ["Si", 0.4985, 0.5258, 0.4156], ["Si", 0.7953, 0.8061, 0.4212], ["Si", 0.1181, 0.3719, 0.3809], ["Si", 0.3721, 0.1176, 0.382], ["Si", 0.1369, 0.8687, 0.3768], ["Si", 0.368, 0.6203, 0.3696], ["Si", 0.6212, 0.3821, 0.3788], ["Si", 0.8682, 0.137, 0.3742], ["Si", 0.6306, 0.8934, 0.3804], ["Si", 0.8794, 0.6396, 0.3803], ["Si", 0.9995, 0.2551, 0.3344], ["Si", 0.256, 0.999, 0.3353], ["Si", 0.0043, 0.7511, 0.3348], ["Si", 0.2414, 0.4896, 0.3339], ["Si", 0.4945, 0.25, 0.3376], ["Si", 0.7496, 0.0028, 0.3338], ["Si", 0.5074, 0.7576, 0.3362], ["Si", 0.7539, 0.505, 0.3374], ["Si", 0.125, 0.125, 0.2931], ["Si", 0.375, 0.375, 0.2931], ["Si", 0.125, 0.625, 0.2931], ["Si", 0.375, 0.875, 0.2931], ["Si", 0.625, 0.125, 0.2931], ["Si", 0.875, 0.375, 0.2931], ["Si", 0.625, 0.625, 0.2931], ["Si", 0.875, 0.875, 0.2931], ["Si", 0.0, 0.0, 0.2513], ["Si", 0.25, 0.25, 0.2513], ["Si", 0.0, 0.5, 0.2513], ["Si", 0.25, 0.75, 0.2513], ["Si", 0.5, 0.0, 0.2513], ["Si", 0.75, 0.25, 0.2513], ["Si", 0.5, 0.5, 0.2513], ["Si", 0.75, 0.75, 0.2513], ["Si", 0.125, 0.375, 0.2094], ["Si", 0.375, 0.125, 0.2094], ["Si", 0.125, 0.875, 0.2094], ["Si", 0.375, 0.625, 0.2094], ["Si", 0.625, 0.375, 0.2094], ["Si", 0.875, 0.125, 0.2094], ["Si", 0.625, 0.875, 0.2094], ["Si", 0.875, 0.625, 0.2094], ["Si", 0.0, 0.25, 0.1675], ["Si", 0.25, 0.0, 0.1675], ["Si", 0.0, 0.75, 0.1675], ["Si", 0.25, 0.5, 0.1675], ["Si", 0.5, 0.25, 0.1675], ["Si", 0.75, 0.0, 0.1675], ["Si", 0.5, 0.75, 0.1675], ["Si", 0.75, 0.5, 0.1675], ["Si", 0.125, 0.125, 0.1256], ["Si", 0.375, 0.375, 0.1256], ["Si", 0.125, 0.625, 0.1256], ["Si", 0.375, 0.875, 0.1256], ["Si", 0.625, 0.125, 0.1256], ["Si", 0.875, 0.375, 0.1256], ["Si", 0.625, 0.625, 0.1256], ["Si", 0.875, 0.875, 0.1256], ["Si", 0.0004, 0.0008, 0.0839], ["Si", 0.2472, 0.2491, 0.0849], ["Si", 0.0006, 0.5014, 0.0839], ["Si", 0.2544, 0.7418, 0.0839], ["Si", 0.4969, 0.0032, 0.0827], ["Si", 0.7499, 0.247, 0.0824], ["Si", 0.5066, 0.4953, 0.0825], ["Si", 0.7463, 0.7497, 0.0818], ["Si", 0.1264, 0.3744, 0.0436], ["Si", 0.3704, 0.1317, 0.0412], ["Si", 0.1142, 0.8581, 0.0456], ["Si", 0.3783, 0.6144, 0.0408], ["Si", 0.6294, 0.3701, 0.0375], ["Si", 0.8793, 0.1254, 0.0405], ["Si", 0.6198, 0.8814, 0.0395], ["Si", 0.8712, 0.6168, 0.0403], ["Si", 0.9921, 0.2674, 0.0007], ["Si", 0.2326, 0.9302, 0.9933], ["Si", 0.9757, 0.7607, 0.0011], ["Si", 0.2682, 0.4715, 0.0003], ["Si", 0.4748, 0.2697, 0.9995], ["Si", 0.7777, 0.9792, 0.9998], ["Si", 0.4726, 0.7673, 0.002], ["Si", 0.7821, 0.4681, 0.9976], ["O", 0.4791, 0.9603, 0.9275], ["O", 0.9326, 0.0657, 0.632], ["Ga", 0.6876, 0.2167, 0.8716], ["Si", 0.7073, 0.6872, 0.5065], ["Ga", 0.6993, 0.2884, 0.7629], ["O", 0.5534, 0.7009, 0.5057], ["O", 0.2112, 0.6888, 0.6713], ["Ga", 0.8394, 0.6965, 0.6771], ["O", 0.4043, 0.5064, 0.7492], ["Ga", 0.2374, 0.9587, 0.5591], ["O", 0.5434, 0.7416, 0.9579], ["O", 0.3766, 0.5806, 0.6285], ["O", 0.7006, 0.117, 0.6492], ["Si", 0.605, 0.063, 0.6153], ["O", 0.1121, 0.6775, 0.8798], ["O", 0.0193, 0.2448, 0.7581], ["O", 0.1541, 0.1946, 0.6722], ["O", 0.3944, 0.3654, 0.6826], ["Ga", 0.0991, 0.6529, 0.7195], ["O", 0.5308, 0.9644, 0.7215], ["Ga", 0.1544, 0.1105, 0.9302], ["O", 0.2883, 0.067, 0.0021], ["Ga", 0.7453, 0.0535, 0.804], ["O", 0.3401, 0.7422, 0.4575], ["Ga", 0.9877, 0.4114, 0.773], ["O", 0.1583, 0.9461, 0.9474], ["O", 0.4213, 0.1923, 0.8103], ["O", 0.7335, 0.5272, 0.9537], ["O", 0.8878, 0.3671, 0.9844], ["O", 0.3728, 0.9779, 0.8461], ["Si", 0.4371, 0.9502, 0.6844], ["Si", 0.7449, 0.554, 0.7526], ["O", 0.4184, 0.8123, 0.6693], ["O", 0.7562, 0.0272, 0.9509], ["O", 0.6908, 0.2202, 0.8158], ["O", 0.1313, 0.4357, 0.6439], ["O", 0.6474, 0.9362, 0.5948], ["O", 0.3912, 0.2959, 0.5227], ["Ga", 0.2493, 0.9121, 0.818], ["O", 0.7625, 0.7634, 0.4686], ["Ga", 0.0443, 0.3361, 0.6858], ["O", 0.0649, 0.4511, 0.7249], ["O", 0.8141, 0.4177, 0.7597], ["O", 0.5576, 0.6618, 0.4297], ["Si", 0.7804, 0.9585, 0.9076], ["O", 0.7168, 0.3375, 0.905], ["O", 0.9273, 0.4619, 0.6017], ["Ga", 0.4166, 0.4641, 0.5105], ["O", 0.2024, 0.2888, 0.8216], ["O", 0.9043, 0.9088, 0.4318], ["Si", 0.8667, 0.7903, 0.7686], ["O", 0.8944, 0.268, 0.675], ["O", 0.4483, 0.1109, 0.4706], ["O", 0.7517, 0.8917, 0.7773], ["Si", 0.2858, 0.2111, 0.7909], ["Ga", 0.301, 0.4351, 0.6443], ["O", 0.92, 0.9096, 0.8963], ["O", 0.213, 0.0448, 0.6088], ["O", 0.4385, 0.5794, 0.8254], ["O", 0.4695, 0.7492, 0.882], ["O", 0.5209, 0.8997, 0.4591], ["Si", 0.9605, 0.4788, 0.8567], ["O", 0.343, 0.2861, 0.6127], ["O", 0.3085, 0.0322, 0.6914], ["O", 0.0935, 0.0999, 0.431], ["O", 0.9664, 0.8222, 0.8051], ["O", 0.1344, 0.9081, 0.8613], ["Ga", 0.0919, 0.7081, 0.8188], ["O", 0.0156, 0.0284, 0.7287], ["O", 0.7838, 0.7743, 0.6324], ["Ga", 0.0723, 0.1357, 0.6164], ["O", 0.7661, 0.0625, 0.8704], ["O", 0.8424, 0.5317, 0.8801], ["Si", 0.3227, 0.7226, 0.6436], ["Si", 0.9215, 0.335, 0.5757], ["O", 0.108, 0.6088, 0.5864], ["Ga", 0.17, 0.0853, 0.7205], ["Ga", 0.4699, 0.2922, 0.5736], ["Si", 0.9398, 0.1221, 0.7574], ["O", 0.4745, 0.0425, 0.6442], ["O", 0.5777, 0.0009, 0.808], ["O", 0.3074, 0.7875, 0.5981], ["Ga", 0.3151, 0.1436, 0.6429], ["O", 0.0769, 0.4309, 0.8864], ["O", 0.3732, 0.3719, 0.984], ["Si", 0.4632, 0.6002, 0.8737], ["O", 0.5204, 0.4505, 0.5598], ["Ga", 0.1916, 0.5505, 0.9089], ["Si", 0.6911, 0.7901, 0.5948], ["Si", 0.8391, 0.4301, 0.4876], ["Si", 0.7196, 0.486, 0.9063], ["O", 0.2294, 0.0751, 0.7771], ["Ga", 0.4694, 0.6042, 0.5789], ["O", 0.6472, 0.1228, 0.4353], ["O", 0.2279, 0.7693, 0.7935], ["O", 0.3527, 0.5355, 0.8974], ["O", 0.5611, 0.1594, 0.5814], ["O", 0.0503, 0.26, 0.5808], ["Si", 0.5401, 0.8267, 0.9171], ["O", 0.9565, 0.4845, 0.4629], ["O", 0.515, 0.1886, 0.9578], ["O", 0.5283, 0.1366, 0.8782], ["O", 0.9227, 0.0682, 0.8061], ["O", 0.553, 0.3027, 0.739], ["O", 0.8884, 0.3633, 0.5286], ["Si", 0.4898, 0.7562, 0.4624], ["O", 0.8138, 0.2539, 0.5974], ["O", 0.2444, 0.2435, 0.4656], ["Ga", 0.0731, 0.8184, 0.9121], ["O", 0.8099, 0.6569, 0.781], ["O", 0.7461, 0.5424, 0.5009], ["Si", 0.0357, 0.5428, 0.6224], ["O", 0.1367, 0.6223, 0.4354], ["O", 0.3398, 0.5925, 0.5398], ["O", 0.5047, 0.7335, 0.766], ["O", 0.3462, 0.8374, 0.9858], ["O", 0.3104, 0.145, 0.9143], ["O", 0.6806, 0.8508, 0.9009], ["O", 0.0632, 0.2098, 0.9614], ["O", 0.9784, 0.6132, 0.6613], ["O", 0.1871, 0.5242, 0.9629], ["Si", 0.4733, 0.0752, 0.8341], ["O", 0.7906, 0.1417, 0.7502], ["Si", 0.4225, 0.3681, 0.7307], ["Ga", 0.2142, 0.6988, 0.5582], ["O", 0.9395, 0.3444, 0.8331], ["O", 0.5979, 0.544, 0.8859], ["Si", 0.3418, 0.1753, 0.4956], ["O", 0.0332, 0.7262, 0.9565], ["O", 0.0579, 0.1304, 0.8815], ["O", 0.8741, 0.8678, 0.9901], ["O", 0.1674, 0.8369, 0.5326], ["O", 0.7742, 0.3241, 0.4598], ["Ga", 0.9939, 0.9918, 0.8503], ["Ga", 0.0813, 0.2766, 0.8578], ["O", 0.5691, 0.7097, 0.6015], ["O", 0.2865, 0.0874, 0.5305], ["O", 0.4413, 0.4635, 0.4571], ["O", 0.7489, 0.7476, 0.5501], ["Ga", 0.5832, 0.8755, 0.7648], ["O", 0.0145, 0.5492, 0.8157], ["O", 0.3074, 0.283, 0.7483], ["Si", 0.4877, 0.5922, 0.7791], ["Si", 0.4489, 0.1056, 0.9231], ["Si", 0.8354, 0.1769, 0.6401], ["O", 0.7343, 0.5919, 0.7056], ["O", 0.62, 0.5223, 0.7772], ["O", 0.9009, 0.7887, 0.721]]}, "definitions": "The barrier for holes is the channel's valence edge less the insulator's, and that for electrons is the insulator's conduction edge less the channel's. By our own rule, the glass's valence edge passes over one filled level for every 20 anions, which in oxides usually puts it 0.2 to 0.7 eV under the highest, and with nitrogen can put it further. Its conduction edge passes over up to as many empty levels that are spread over fewer than ten atoms.", "notes_on_the_results": {"why_null": "Most of this design's stacks have no gap, so charge can cross their interfaces and pin the line-up. The mean barriers are left null, as are those of each stack with no gap."}, "run_times": ["r²SCAN and HSE06 on the channel's crystal in our DFT code (8 atoms): 26 s on 16 vCPUs (Intel Xeon).", "melt, quench and vibrations of the glass with PET-MAD, 6 runs (121 atoms): 2,472 to 2,570 s each on 4 vCPUs (AMD EPYC).", "r²SCAN relaxation of the glass in our DFT code, 6 runs (121 atoms): 271 to 536 s each on 16 vCPUs (AMD EPYC, Intel Xeon).", "levels of the glass in our DFT code, once with HSE06 and twice with dielectric-dependent PBE0, 6 runs (121 atoms): 306 to 722 s each on 16 vCPUs (AMD EPYC).", "melt and quench of the insulator on the channel with PET-MAD, 10 runs (236 atoms): 532 to 1,524 s each on 16 vCPUs (AMD EPYC, Intel Xeon).", "r²SCAN relaxation of the stack in our DFT code, 10 runs (236 atoms): 128 to 621 s each on 16 vCPUs (AMD EPYC, Intel Xeon)."]}